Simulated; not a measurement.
{"formula": "MgV4O4(PO4)4", "space_group": "P-1", "property": "band gap", "method": {"name": "HSE06, without phonons or spin–orbit coupling", "program": "dft", "known_error": "In our tests on seven magnetic oxides of Ti or V, HSE06's gap was 0.9 to 2.2 eV wider than the measured one."}, "notes": ["The least direct gap is taken within one spin.", "HSE06 can hold up moments and open a false gap in a compound that is really a metal, as many with one d electron or a mixed valence are.", "Coordinates of k are in the reciprocal axes of the conventional cell.", "The remaining notes are on the crystal's structure and ground state.", "r²SCAN+U can choose the wrong magnetic order, or give one to a crystal that really has none.", "A U can give moments to a compound with one d electron that really has none, as it does the metal SrVO₃, and VO₂, whose ions really pair."], "caution": "The crystal's structure or ground state is in some doubt; see the notes after the results.", "structure": {"cell": {"a": 5.15, "b": 7.225, "c": 10.042, "alpha": 99.47, "beta": 104.2, "gamma": 109.72}, "sites": [["Mg", "1a", 0, 0, 0], ["V", "1b", 0, 0, 0.5], ["V", "1c", 0, 0.5, 0], ["V", "2i", 0.2123, 0.2712, 0.2709], ["P", "2i", 0.1399, 0.4408, 0.7076], ["P", "2i", 0.4606, 0.0566, 0.7951], ["O", "2i", 0.0187, 0.785, 0.375], ["O", "2i", 0.0449, 0.4444, 0.3446], ["O", "2i", 0.1023, 0.3192, 0.0818], ["O", "2i", 0.1949, 0.4587, 0.8674], ["O", "2i", 0.1937, 0.9793, 0.8447], ["O", "2i", 0.2109, 0.1686, 0.4153], ["O", "2i", 0.351, 0.0682, 0.1727], ["O", "2i", 0.3503, 0.027, 0.6332], ["O", "2i", 0.3547, 0.718, 0.1279], ["O", "2i", 0.4287, 0.5198, 0.6766]], "relaxed_in": "r²SCAN+U (U = 1 eV on V)", "starting_structure": "a calculated one from the Alexandria database"}, "values": {"band_gap_eV": 1.66, "gap_type": "indirect, but nearly direct", "valence_top_at": "zone-boundary point k = (−0.5, 0.5, 0.5)", "conduction_bottom_at": "zone-boundary point k = (0, 0.5, −0.5)", "least_direct_gap_eV": 1.68, "least_direct_gap_at": "zone-boundary point k = (0.5, 0, 0)", "sizes_of_the_largest_moments_within_atomic_spheres_μB": {"V": 0.74}}, "ground_state": {"method": "r²SCAN+U", "program": "dft", "energy_above_hull_meV_per_atom": 62, "band_gap_eV": 0.3, "magnetic_order": "ferromagnetic", "kind_of_order_is_decided_in_this_method": false}, "notes_on_the_results": {"notes": ["Both edges belong to the majority spin.", "The remaining notes are on the crystal's structure and ground state.", "The magnetic order is undecided, since the lowest states are too close to rank with confidence."]}, "run_times": {"this_property": ["HSE06 single point with band energies, 2 runs (29 atoms, 24 k-points, spin-polarised): 1.8 min (bands at 4 k-points) and 2.2 min (bands at 7 k-points) on 16 vCPUs (AMD EPYC)."]}}